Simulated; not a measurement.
{"film": "amorphous Al–Sn–Zn oxide (Al:Sn:Zn = 1:2:4)", "defect": "one added H", "series": "Added H atoms in amorphous Al–Sn–Zn oxide (Al:Sn:Zn = 1:2:4), from site to site", "method": "Plane-wave PAW DFT in our DFT code, at the one k-point (¼, ¼, ¼) and at the film's own fixed lattice. r²SCAN found the structures, with the middle of a smooth cutoff at 330 eV in the searches and then at 540 eV. HSE06, DD-PBE0 and HISS are single points at those structures, at 510 eV. DD-PBE0 has 1/ε∞ = 0.287 of exact exchange, by the film's calculated ε∞, and HISS is a double range-separated hybrid. An even number of electrons was relaxed without spin, and then tested for a lower magnetic state in r²SCAN, but in the hybrids only at saddles with a narrow gap. \"HSE06, relaxed\" is no single point, but has each structure converged again in HSE06. At each charge DFT relaxed starting structures about the site, and for a full shell that stayed there a learned potential proposed more. The lowest form at the site was taken, which needn't be the lowest in the cell. Where hops were searched, it then settled, step by step, into any lower minimum that it reaches with its electrons kept, either over less than 0.2 eV or, if that minimum is no hop away, by a way no higher than its lowest hop. Values are for the settled form unless they say otherwise. H was searched throughout one sphere, of radius 3.5 Å about an O, so its forms lie at different places. At +1 it's a hydroxyl. At −1 it was searched as H⁻ on metal, and separately as a hydroxyl beside two electrons that metals trap within 4.2 Å of the H, and a level takes the lower of those in each method unless it says otherwise. That second search mostly began by drawing two metals together as the O between them made way, or by making room for a lone pair on any Sn, Sb or Ge. It had no learned potential, hops or settling, so how fast its form arises is unknown, and charge 0 wasn't started from it. A hop moves an O or H by over 1.5 Å to another site, or changes what an H is bonded to. It keeps any trapped electrons at every minimum and saddle on its way, and in r²SCAN has a barrier back of at least 0.15 eV. Its barrier is r²SCAN's highest saddle over the start, with no zero-point energy or correction for images. Where it has several, those within 0.1 eV of that one were tested too, and some lower ones, as where its prefactor is large. Its rate adds the waiting time over any of them that lengthens the wait by a quarter or more in some method. An untested one may still be the slowest. A rate is along that one way, and counts no time in any minimum but the start. A hop's end may fall further. A single hop may be undone, so these aren't the activation energies of diffusion. Climbing-image nudged elastic bands (NEBs) ran towards the likeliest neighbouring minima. A saddle was sought at each hump, and any that converged was relaxed down both sides, until saddles, or NEBs with no hump, joined the two ends, or a few rounds had run. The lowest hops found are given, with each sort of end in turn. Rates are from harmonic transition-state theory with quantum modes and no thermal expansion, times Skodje and Truhlar's tunnelling factor for a parabolic barrier. A prefactor is one saddle's rate divided by exp(−barrier/kT), so it includes the zero-point energy, which the barrier leaves out. Every method's rate has r²SCAN's prefactor, in which any other mode within 15 cm⁻¹ of zero counts as 15. The modes are the whole cell's, at the lower cutoff. Structures and charges are r²SCAN's. A metal counts as bonded to O and to H within 2.35 and 2.2 Å for Al, 2.6 and 2.35 Å for Sn and 2.5 and 2.25 Å for Zn. A bond to O is broken or made if it passes that by 0.15 Å on both sides. Coordinates are in Å from the O, the vacant site, the H or the middle of two H.", "film's_making": "The film is modelled by 6 cubic and periodic cells of 165 atoms, with no surface and no hydrogen of their own. They're fully oxidised (Al at +3, Sn at +4, Zn at +2), so no cation dopes them, and they have no carriers. A learned potential cooled each from a melt, at 30 K/ps from 1,900 to 700 K, at no pressure. Its cations began mixed at random, and cells so small can't show whether they would separate. r²SCAN relaxed the cells to zero pressure, though a cube keeps a shear stress, mostly of 1 to 2 GPa, and aged them: it put a vacancy (neutral, and +2) or a proton at each O, or a hydride beside each metal atom, relaxed, undid that and relaxed again, and kept forms that were over 0.04 eV lower with no O–O or metal–metal bond. A wider search can still find lower ones. A sputtered or ALD film isn't made so, and its structure may differ.", "known_errors": "A random sample of defects was repeated, across some tens of amorphous oxides of In or Sn with various other cations. At the same structures, 55 r²SCAN barriers differed in VASP by 0.04 eV (root mean square; 5% of their mean). Against the RPA at the same structures, 227 barriers differed by 14% of their mean in r²SCAN, 8% in HSE06, 7% in DD-PBE0 and 18% in HISS (root mean squares). On average r²SCAN's were 7% lower, and HISS's 7% higher. The following tests are of the same methods in amorphous In–Ga–Zn oxides, and not in this film. At 34 sites r²SCAN's search was repeated with twice the effort and another seed. Of their 50 lowest barriers, 37 stayed within 0.05 eV. The rest moved by a median of 24%, and three several-fold, mostly as the defect began in another form. At the full cutoff and with opposite finite differences, 12 hops' r²SCAN prefactors moved by 0.08 of a decade (root mean square; 20%), but the harmonic approximation itself wasn't tested. Converged again in cells eight times as large, in r²SCAN at the lower cutoff, 61 barriers moved by 0.10 eV (root mean square; 12% of their mean), and most where the defect rearranges the film widely. Nine more had saddles whose filled level lay over r²SCAN's conduction edge or within 0.3 eV of it, and at least four of those ionised. Even with their electrons kept at the defect, the nine fell by 25% on average (17% in HSE06 at those structures), and two by over 75%. ", "lab_check": "Nothing that this method gives for defects in this film has been checked against measurements. Against six measured amorphous oxides with Sn or Mg, HSE06's gaps were on average 31% too narrow, and HISS's and DD-PBE0's 12 and 15% off (root mean squares). What follows is of the same method in oxides of In, Ga and Zn alone. We found no measurement of single hops in a film, or of H⁻'s, so only H⁺'s long-range diffusion was tested. For H⁺ in crystalline In₂O₃, HSE06's diffusivity at 450 °C was 6 times the measured one, within our bar of 30 times, but its activation energy was 44% (0.21 eV) too high, which misses our bar of 25%. In amorphous InGaZnO₄, HSE06's diffusivity (a geometric mean of eight cells) was off from four measured ones by a factor of 12 (from the logarithms' root mean square), within the bar of 30, being about 12 times too low at 100 °C and 19 times too high at 400. Its activation energy was 54% (0.44 eV) over the slope through those four, which misses the bar of 25%, and the other methods' were 46 to 68% over. The search was widened after the first comparison, in which HSE06 had a factor of 14 and 61%. The four are from one study, by way of a later paper's figure, of films rich in H whose ratio we took to be 1:1:1, and don't lie on one line: deuterium's slope up to 200 °C is 0.89 eV, and H's from 300 °C is 1.29. In crystalline ZnO, where we set no bar as measured slopes disagree, HSE06's diffusivity at 300 °C was about 85 times two measured ones, which traps may lower. Models of films' anneals and transistors' drift that were built on like calculations have missed their tests against measurements.", "cell": {"atoms": "Al10 Sn20 Zn40 O95", "side_Å": 12.63, "film's_density_g/cm³": 5.56}, "site": "cell 1, site 97, an O that was chosen at random, apart from its cell's others", "charges": [{"charge": "+1", "start": {"hydrogen_is": "a hydroxyl", "hydrogen": [{"nearest_O_Å": 0.996, "next_O_Å": 1.72, "between_those_O_Å": 2.65, "nearest_O's_metals": "Zn at 1.99 Å (4 O), Zn at 2.04 Å (4 O), Sn at 2.22 Å (6 O)", "Bader_charge_e": 0.64}]}, "search": "33 relaxations at neighbouring places, 65 NEBs and 71 saddles", "hops": [{"hop": "the proton moves to another O", "saddles_on_the_way": 3, "at_the_highest": "a rearrangement on the way", "H_moves_Å": [2.38], "film's_change": {"furthest_move": "Zn by 2.32 Å", "move_over_0.5_Å": "5 Zn and 5 O", "bonds_broken": "6 Zn–O", "bonds_made": "1 Sn–O and 12 Zn–O"}, "saddle": {"its_unstable_mode_moves_most": "H", "hydrogen": [{"nearest_O_Å": 0.973, "next_O_Å": 1.95, "between_those_O_Å": 2.73, "nearest_O's_metals": "Zn at 1.98 Å (4 O), Sn at 2.06 Å (6 O)", "Bader_charge_e": 0.58}], "atoms_within_3.5_Å_of_the_moving_H_xyz": "H 0.00 0.00 0.00; O -0.20 0.95 -0.09; O 1.33 -1.05 0.97; Zn -0.71 -1.20 -1.71; Zn 0.41 0.29 2.26; Zn 1.66 1.60 -0.28; O 0.80 -0.37 -2.37; Sn -2.06 1.60 -0.72; O -0.92 -2.64 -0.22; O -2.73 0.13 0.71; O 1.68 1.81 1.71; O -0.71 -1.55 2.54; Zn -2.30 -1.71 1.15; O -2.13 0.18 -2.31; Sn 0.45 -2.88 1.37; O -1.10 1.46 2.69; Zn 2.70 -0.64 -2.08", "imaginary_wavenumber_cm⁻¹": 62}, "end": {"hydrogen_is": "a hydroxyl", "hydrogen": [{"nearest_O_Å": 0.969, "next_O_Å": 2.26, "between_those_O_Å": 3.07, "nearest_O's_metals": "Zn at 2.00 Å (4 O), Sn at 2.11 Å (6 O), Zn at 2.14 Å (5 O)", "Bader_charge_e": 0.58}]}, "end_over_the_start_eV": {"r²SCAN": 1.34, "HSE06": 1.34, "DD-PBE0": 1.37, "HISS": 1.61}, "barrier_eV": {"r²SCAN": 1.58, "HSE06": 1.62, "DD-PBE0": 1.66, "HISS": 1.88, "HSE06, relaxed": 1.62}, "barrier's_range_across_methods": {"eV": 0.3, "percent_of_their_mean": 18}, "repeats": [{"method": "r²SCAN in VASP 6.6.1, with its usual PAW potentials (Al, Sn_d, Zn, O and H), at 600 eV and at the same k-point and structures. Where a filled level lies within 0.5 eV of the conduction edge, the lower of a singlet and a triplet is taken. A charged cell's PBEsol start warns of BRMIX, as it begins from neutral atoms.", "barrier_eV": 1.56}], "zero-point_change_eV": -0.11, "rates": {"100 °C": {"prefactor_THz": 4300.0, "log10_of_the_rate_per_second": {"r²SCAN": -5.7, "HSE06": -6.2, "DD-PBE0": -6.8, "HISS": -9.8, "HSE06, relaxed": -6.2}, "range_in_decades": 4.1, "H's_rate_over_D's": 1.0}, "250 °C": {"prefactor_THz": 3100.0, "log10_of_the_rate_per_second": {"r²SCAN": 0.3, "HSE06": -0.1, "DD-PBE0": -0.5, "HISS": -2.6, "HSE06, relaxed": -0.1}, "range_in_decades": 2.9, "H's_rate_over_D's": 0.9}, "400 °C": {"prefactor_THz": 2800.0, "log10_of_the_rate_per_second": {"r²SCAN": 3.6, "HSE06": 3.3, "DD-PBE0": 3.0, "HISS": 1.3, "HSE06, relaxed": 3.3}, "range_in_decades": 2.3, "H's_rate_over_D's": 0.9}}, "notes": ["At the end, relaxing in HSE06 led to another structure, with a move of 0.5 Å, so that has no value.", "Its prefactor is unusually large, as the modes are much softer at the saddle. The harmonic rate may be too high, or another of its saddles may limit it."]}, {"hop": "the proton moves to another O", "saddles_on_the_way": 5, "at_the_highest": "H turns on its O", "H_moves_Å": [2.73], "film's_change": {"furthest_move": "Zn by 2.71 Å", "move_over_0.5_Å": "4 Zn and 5 O", "bonds_broken": "1 Sn–O and 5 Zn–O", "bonds_made": "1 Sn–O and 12 Zn–O"}, "saddle": {"its_unstable_mode_moves_most": "H", "hydrogen": [{"nearest_O_Å": 0.981, "next_O_Å": 2.05, "between_those_O_Å": 2.83, "nearest_O's_metals": "Zn at 2.08 Å (4 O), Sn at 2.23 Å (6 O), Zn at 2.25 Å (4 O), Zn at 2.44 Å (5 O)", "Bader_charge_e": 0.57}], "atoms_within_3.5_Å_of_the_moving_H_xyz": "H 0.00 0.00 0.00; O 0.69 -0.64 -0.29; Zn -0.51 -1.45 1.20; O -2.05 0.06 -0.07; O -0.24 0.36 2.06; Sn 1.05 0.96 -1.80; O 1.71 2.04 -0.04; O -0.52 2.28 -1.38; Zn 1.57 1.18 1.94; Sn -1.96 1.34 1.62; Zn -0.34 -2.13 -1.92; O 0.14 -0.39 -2.96; Zn 2.90 -0.81 0.05; O -1.46 -2.69 -0.20; O 2.86 -0.11 -1.78", "imaginary_wavenumber_cm⁻¹": 443}, "end": {"hydrogen_is": "a hydroxyl", "hydrogen": [{"nearest_O_Å": 0.996, "next_O_Å": 1.71, "between_those_O_Å": 2.69, "nearest_O's_metals": "Sn at 2.13 Å (6 O), Zn at 2.13 Å (4 O)", "Bader_charge_e": 0.61}]}, "end_over_the_start_eV": {"r²SCAN": 0.69, "HSE06": 0.64, "DD-PBE0": 0.66, "HISS": 0.83, "HSE06, relaxed": 0.63}, "barrier_eV": {"r²SCAN": 1.58, "HSE06": 1.55, "DD-PBE0": 1.58, "HISS": 1.76, "HSE06, relaxed": 1.55}, "barrier's_range_across_methods": {"eV": 0.21, "percent_of_their_mean": 13}, "zero-point_change_eV": -0.09, "other_saddles_that_slow_it": [{"over_r²SCAN's_highest_eV": {"r²SCAN": -0.28, "HSE06": -0.22, "DD-PBE0": -0.19, "HISS": -0.14}, "imaginary_wavenumber_cm⁻¹": 64, "zero-point_change_eV": -0.11, "prefactor_THz": {"100 °C": 970.0, "250 °C": 520.0, "400 °C": 380.0}}], "rates": {"100 °C": {"prefactor_THz": 4200.0, "log10_of_the_rate_per_second": {"r²SCAN": -5.8, "HSE06": -5.3, "DD-PBE0": -5.7, "HISS": -8.2, "HSE06, relaxed": -5.3}, "range_in_decades": 2.9, "H's_rate_over_D's": 1.3}, "250 °C": {"prefactor_THz": 3200.0, "log10_of_the_rate_per_second": {"r²SCAN": 0.3, "HSE06": 0.5, "DD-PBE0": 0.3, "HISS": -1.5, "HSE06, relaxed": 0.6}, "range_in_decades": 2.1, "H's_rate_over_D's": 1.2}, "400 °C": {"prefactor_THz": 3000.0, "log10_of_the_rate_per_second": {"r²SCAN": 3.6, "HSE06": 3.8, "DD-PBE0": 3.6, "HISS": 2.1, "HSE06, relaxed": 3.8}, "range_in_decades": 1.7, "H's_rate_over_D's": 1.2}}, "notes": ["Its prefactor is unusually large, as the modes are much softer at the saddle. The harmonic rate may be too high.", "Its rates, and H's over D's (in r²SCAN), count the other saddle given too, while the barrier and the prefactor beside them are those of r²SCAN's highest alone. A height over it is from single points at both saddles, as the search left them, with spin tested only at a narrow gap. Relaxed HSE06 takes HSE06's."]}, {"hop": "the proton moves to another O", "saddles_on_the_way": 5, "H_moves_Å": [2.44], "film's_change": {"furthest_move": "Zn by 2.36 Å", "move_over_0.5_Å": "4 Zn and 5 O", "bonds_broken": "5 Zn–O", "bonds_made": "1 Sn–O and 9 Zn–O"}, "saddle": {"its_unstable_mode_moves_most": "O", "hydrogen": [{"nearest_O_Å": 1.076, "next_O_Å": 1.47, "between_those_O_Å": 2.53, "nearest_O's_metals": "Al at 1.80 Å (4 O), Sn at 2.14 Å (6 O), Zn at 2.29 Å (5 O)", "Bader_charge_e": 0.63}], "moving_O's_metals": "Zn at 1.88 Å (5 O), Zn at 1.92 Å (4 O), Zn at 2.19 Å (5 O)", "atoms_within_3.5_Å_of_the_moving_O_xyz": "O 0.00 0.00 0.00; H 0.23 -0.43 1.38; Zn -1.83 -0.34 0.21; Zn 1.86 0.00 -0.51; Zn 0.30 1.84 1.15; O 0.31 -0.57 2.45; O -1.55 1.34 1.62; O 2.20 1.55 0.68; O 1.58 0.75 -2.30; Sn -0.23 1.81 -2.25; O 0.44 2.92 -0.60; O 2.69 -1.65 -0.20; O -2.05 -2.06 1.58; O -2.73 -1.85 -0.91; O -3.26 0.87 -0.64; Zn -1.71 -1.48 -2.66", "imaginary_wavenumber_cm⁻¹": 242}, "end": {"hydrogen_is": "a hydroxyl", "hydrogen": [{"nearest_O_Å": 1.012, "next_O_Å": 1.63, "between_those_O_Å": 2.58, "nearest_O's_metals": "Al at 1.82 Å (4 O), Sn at 2.18 Å (6 O), Zn at 2.20 Å (5 O)", "Bader_charge_e": 0.63}]}, "end_over_the_start_eV": {"r²SCAN": 1.16, "HSE06": 1.14, "DD-PBE0": 1.17, "HISS": 1.35, "HSE06, relaxed": 1.13}, "barrier_eV": {"r²SCAN": 1.77, "HSE06": 1.85, "DD-PBE0": 1.91, "HISS": 2.16, "HSE06, relaxed": 1.85}, "barrier's_range_across_methods": {"eV": 0.39, "percent_of_their_mean": 20}, "zero-point_change_eV": -0.16, "rates": {"100 °C": {"prefactor_THz": 11000.0, "log10_of_the_rate_per_second": {"r²SCAN": -7.9, "HSE06": -9.0, "DD-PBE0": -9.7, "HISS": -13.2, "HSE06, relaxed": -8.9}, "range_in_decades": 5.3, "H's_rate_over_D's": 1.7}, "250 °C": {"prefactor_THz": 4300.0, "log10_of_the_rate_per_second": {"r²SCAN": -1.5, "HSE06": -2.2, "DD-PBE0": -2.7, "HISS": -5.2, "HSE06, relaxed": -2.1}, "range_in_decades": 3.8, "H's_rate_over_D's": 1.5}, "400 °C": {"prefactor_THz": 2700.0, "log10_of_the_rate_per_second": {"r²SCAN": 2.2, "HSE06": 1.6, "DD-PBE0": 1.1, "HISS": -0.8, "HSE06, relaxed": 1.6}, "range_in_decades": 2.9, "H's_rate_over_D's": 1.3}}, "notes": ["Its prefactor is unusually large, as the modes are much softer at the saddle. The harmonic rate may be too high, or another of its saddles may limit it."]}], "notes": ["The search ended while the defect was still finding lower forms, so few of this one's hops were tried."]}, {"charge": "−1", "start": {"hydrogen_is": "H on metal", "hydrogen": [{"nearest_O_Å": 2.396, "its_metals": "Zn at 1.62 Å (3 O), Zn at 1.69 Å (3 O)", "Bader_charge_e": -0.41}]}, "search": "61 relaxations at neighbouring places, 25 NEBs and 28 saddles", "ionising": "It can give electrons to the conduction band, as it becomes a hydroxyl. In r²SCAN the lowest such way found has its top 2.05 eV over the start. That is only an upper bound, and has no rate, since the band lies well over its true edge at this k-point.", "hops": [{"hop": "H moves among the metals", "saddles_on_the_way": 3, "at_the_highest": "a rearrangement on the way", "H_moves_Å": [1.51], "film's_change": {"furthest_move": "O by 1.20 Å", "move_over_0.5_Å": "5 O and 2 Zn", "bonds_broken": "1 Sn–O and 4 Zn–O", "bonds_made": "5 Zn–O"}, "saddle": {"its_unstable_mode_moves_most": "Al", "hydrogen": [{"nearest_O_Å": 2.664, "its_metals": "Zn at 1.63 Å (3 O), Zn at 1.70 Å (5 O)", "Bader_charge_e": -0.41}], "moving_O's_metals": "Al at 1.78 Å (4 O), Sn at 2.03 Å (6 O), Al at 2.27 Å (6 O)", "atoms_within_3.5_Å_of_the_moving_O_xyz": "O 0.00 0.00 0.00; Al -1.25 -0.79 -0.99; Sn 1.94 -0.43 0.41; Al 0.14 1.02 2.03; O 1.11 -0.51 2.35; O 2.03 1.51 0.99; O -2.57 -1.33 0.06; O -0.16 2.66 1.36; O -1.93 0.27 -2.28; O -0.73 -2.24 -1.88; O -1.48 0.48 2.68; O 1.94 -2.47 0.15; H 1.59 2.24 -1.66; Zn 1.21 3.02 -0.19", "imaginary_wavenumber_cm⁻¹": 163}, "end": {"hydrogen_is": "H on metal", "hydrogen": [{"nearest_O_Å": 2.57, "its_metals": "Zn at 1.61 Å (3 O), Zn at 1.74 Å (4 O)", "Bader_charge_e": -0.41}]}, "end_over_the_start_eV": {"r²SCAN": 0.44, "HSE06": 0.38, "DD-PBE0": 0.37, "HISS": 0.33, "HSE06, relaxed": 0.39}, "barrier_eV": {"r²SCAN": 0.78, "HSE06": 0.74, "DD-PBE0": 0.75, "HISS": 0.77, "HSE06, relaxed": 0.74}, "barrier's_range_across_methods": {"eV": 0.04, "percent_of_their_mean": 5}, "repeats": [{"method": "r²SCAN in VASP 6.6.1, with its usual PAW potentials (Al, Sn_d, Zn, O and H), at 600 eV and at the same k-point and structures. Where a filled level lies within 0.5 eV of the conduction edge, the lower of a singlet and a triplet is taken. A charged cell's PBEsol start warns of BRMIX, as it begins from neutral atoms.", "barrier_eV": 0.81}], "zero-point_change_eV": -0.04, "other_saddles_that_slow_it": [{"over_r²SCAN's_highest_eV": {"r²SCAN": -0.13, "HSE06": -0.11, "DD-PBE0": -0.12, "HISS": -0.13}, "imaginary_wavenumber_cm⁻¹": 226, "zero-point_change_eV": -0.01, "prefactor_THz": {"100 °C": 4.0, "250 °C": 3.9, "400 °C": 3.8}}], "rates": {"100 °C": {"prefactor_THz": 25.0, "log10_of_the_rate_per_second": {"r²SCAN": 2.8, "HSE06": 3.3, "DD-PBE0": 3.2, "HISS": 2.9, "HSE06, relaxed": 3.3}, "range_in_decades": 0.5, "H's_rate_over_D's": 1.0}, "250 °C": {"prefactor_THz": 21.0, "log10_of_the_rate_per_second": {"r²SCAN": 5.7, "HSE06": 6.0, "DD-PBE0": 6.0, "HISS": 5.8, "HSE06, relaxed": 6.0}, "range_in_decades": 0.3, "H's_rate_over_D's": 1.0}, "400 °C": {"prefactor_THz": 19.0, "log10_of_the_rate_per_second": {"r²SCAN": 7.3, "HSE06": 7.5, "DD-PBE0": 7.5, "HISS": 7.3, "HSE06, relaxed": 7.5}, "range_in_decades": 0.2, "H's_rate_over_D's": 1.0}}, "notes": ["Its rates, and H's over D's (in r²SCAN), count the other saddle given too, while the barrier and the prefactor beside them are those of r²SCAN's highest alone. A height over it is from single points at both saddles, as the search left them, with spin tested only at a narrow gap. Relaxed HSE06 takes HSE06's."]}, {"hop": "from H on metal to a hydroxyl", "saddles_on_the_way": 2, "H_moves_Å": [2.06], "film's_change": {"furthest_move": "Al by 1.19 Å", "move_over_0.5_Å": "1 Al, 3 O and 2 Zn", "bonds_broken": "1 Al–O, 1 Sn–O and 1 Zn–O", "bonds_made": "1 Al–O and 1 Zn–O"}, "saddle": {"its_unstable_mode_moves_most": "H", "hydrogen": [{"nearest_O_Å": 1.394, "next_O_Å": 2.62, "between_those_O_Å": 3.15, "nearest_O's_metals": "Al at 1.76 Å (4 O), Zn at 1.90 Å (4 O)", "its_metals": "Zn at 1.95 Å (3 O), Zn at 2.03 Å (3 O)", "Bader_charge_e": 0.07}], "atoms_within_3.5_Å_of_the_moving_H_xyz": "H 0.00 0.00 0.00; O -1.15 -0.56 -0.54; Zn 1.14 1.57 0.19; Zn 1.62 -0.76 0.96; Zn -0.28 -2.12 -1.20; Al -1.63 0.64 -1.73; O 1.70 -1.89 -0.64; O -1.56 2.13 -0.84; O 0.01 2.09 1.84; Zn -0.26 0.33 2.79; O -2.22 0.59 1.96; Zn -1.93 2.27 1.07; O 0.92 -1.21 2.85; O -0.63 0.62 -3.23; O 0.94 3.29 -0.69", "imaginary_wavenumber_cm⁻¹": 1318}, "end": {"hydrogen_is": "a hydroxyl", "hydrogen": [{"nearest_O_Å": 0.974, "next_O_Å": 2.3, "between_those_O_Å": 2.96, "nearest_O's_metals": "Al at 1.80 Å (4 O), Zn at 1.96 Å (4 O)", "Bader_charge_e": 0.58}], "trapped_electrons": {"of_the_highest_filled_level": "Zn with 3 O has 18% (and gains 0.41 e), Zn with 3 O has 16% (and gains 0.47 e)", "closest_of_those_metals": "Zn–Zn at 2.50 Å, against 3.17 in the perfect film"}}, "end_over_the_start_eV": {"r²SCAN": 0.76, "HSE06": 0.76, "DD-PBE0": 0.83, "HISS": 1.0, "HSE06, relaxed": 0.72}, "barrier_eV": {"r²SCAN": 1.36, "HSE06": 1.37, "DD-PBE0": 1.42, "HISS": 1.55, "HSE06, relaxed": 1.37}, "barrier's_range_across_methods": {"eV": 0.19, "percent_of_their_mean": 14}, "zero-point_change_eV": -0.07, "rates": {"100 °C": {"prefactor_THz": 160.0, "log10_of_the_rate_per_second": {"HSE06": -4.4, "DD-PBE0": -4.9, "HISS": -6.8, "HSE06, relaxed": -4.3}, "range_in_decades": 2.5, "H's_rate_over_D's": 5.0}, "250 °C": {"prefactor_THz": 46.0, "log10_of_the_rate_per_second": {"HSE06": 0.4, "DD-PBE0": 0.0, "HISS": -1.3, "HSE06, relaxed": 0.5}, "range_in_decades": 1.8, "H's_rate_over_D's": 2.5}, "400 °C": {"prefactor_THz": 29.0, "log10_of_the_rate_per_second": {"HSE06": 3.2, "DD-PBE0": 2.8, "HISS": 1.8, "HSE06, relaxed": 3.2}, "range_in_decades": 1.4, "H's_rate_over_D's": 2.0}}, "notes": ["At the saddle, in r²SCAN, the highest filled level lies over the conduction edge or within 0.3 eV of it, so in a larger cell the band may take its electrons.", "At the end, in r²SCAN and HSE06, the highest filled level lies over the conduction edge or within 0.3 eV of it, so in a larger cell the band may take its electrons."]}]}], "note_on_the_runs": "A run of rough relaxations has up to four, with the time of all and the steps of the longest.", "run_times": ["rough r²SCAN relaxations of a search, in our DFT code, 27 runs (166 atoms): 132 to 2,253 s each on 4 vCPUs (AMD EPYC, Intel Xeon).", "rough r²SCAN bands, with their saddles and descents, in our DFT code, 90 runs (166 atoms): 177 to 7,181 s each on 4 vCPUs (AMD EPYC, Intel Xeon).", "r²SCAN saddle search and single point, in our DFT code, 6 runs (166 atoms): 314 to 763 s each on 8 vCPUs (Intel Xeon).", "single points in HSE06, DD-PBE0, HISS, with the search for lower states, in our DFT code, 10 runs (166 atoms): 37 to 66 s each on one H100.", "HSE06 saddle search and single point, in our DFT code, 5 runs (166 atoms): 27 to 37 s each on one H100.", "r²SCAN relaxation and single point, in our DFT code, 5 runs (166 atoms): 159 to 615 s each on 8 vCPUs (AMD EPYC, Intel Xeon).", "HSE06 relaxation and single point, in our DFT code, 5 runs (166 atoms): 22 to 38 s each on one H100.", "the whole cell's rough r²SCAN force constants, by finite differences, in our DFT code, 12 runs (166 atoms): 165 to 297 s each on one H100.", "single points in r²SCAN, HSE06, DD-PBE0, HISS, with the search for lower states, in our DFT code, 9 runs (166 atoms): 42 to 58 s each on one H100."]}